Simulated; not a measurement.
{"material": "amorphous La₀.₈Al₀.₂O₀.₉₁N₀.₃₉ on monolayer WS₂", "family": "amorphous insulators on monolayer channels", "design": {"channel": "WS2", "host": "La", "guest": "Al", "share": 0.2, "nitrogen": 0.3}, "what": "one cell of amorphous La₀.₈Al₀.₂O₀.₉₁N₀.₃₉", "formula": "Al8La32N16O36", "method": "Quenched from the melt with the learned potential PET-MAD, which also gave the vibrations, and relaxed with its cell in r²SCAN (our DFT code). The gap with vibrations is from one snapshot, so its difference from the gap at rest is noisy. A gap is at Γ. It passes over one filled level for every 20 anions, and up to as many empty ones that are spread over fewer than ten atoms. The optical permittivity is from r²SCAN in VASP.", "check_against_measurements": {"summary": "This method failed its check, against 20 barriers for holes by photoemission on MoS₂ and WS₂ of one or more layers. A change of insulator was 1.31 eV off (root mean square), where 0.5 was allowed and predicting no change gives 1.28. The values were 1.0 eV off, and the worst, one each of TiO₂ and ZnO, 2.5 eV. Three changes of channel on silica were 0.95 eV off, against 0.57. Six conduction edges by internal photoemission were from 0.4 eV too low to 1.4 eV too high. These figures are from before hydrogen was tethered to the anions in the melt. The channel's gap, which the barrier for electrons subtracts, is unchecked, as are the density, the permittivity and the bonds.", "properties": {}}, "caveats": ["By our own rule, a cell is partly crystallised if its cations' strongest Bragg peak is over half a perfect crystal's. Glassy ones have 0.15 to 0.4 of it, and some lie between.", "The hybrid's gaps of these glasses can miss those of real films by about 2 eV either way. Silica's is 9.9 eV against a measured 8.9 (Afanas'ev and Stesmans, 2000)."], "quench_ps": 13.8, "partly_crystallised": false, "density_g_cm3": 5.604, "optical_permittivity_zz": 4.768, "gap_ev": {"r2scan": 2.488, "hse06": 3.248, "dielectric_dependent_pbe0": 3.685, "dielectric_dependent_pbe0_with_vibrations": 3.393}, "cations": {"Al": {"anions_around": 4.125, "median_bond_angstrom": 1.843}, "La": {"anions_around": 5.781, "median_bond_angstrom": 2.478}}, "largest_force_left_ev_angstrom": 0.014, "structure_from_learned_potential": {"lattice_angstrom": [[11.74, 0.0, 0.0], [0.0, 11.74, 0.0], [0.0, 0.0, 11.74]], "sites_fractional": [["O", 0.6158, 0.6371, 0.5875], ["La", 0.112, 0.1138, 0.4419], ["La", 0.0233, 0.3596, 0.2611], ["La", 0.3683, 0.8097, 0.0398], ["O", 0.7853, 0.4565, 0.3751], ["La", 0.3021, 0.2989, 0.6694], ["La", 0.9283, 0.7909, 0.3479], ["La", 0.264, 0.8809, 0.524], ["N", 0.482, 0.2948, 0.4853], ["La", 0.201, 0.7156, 0.8431], ["O", 0.707, 0.8538, 0.0138], ["N", 0.5191, 0.6946, 0.1156], ["O", 0.9527, 0.7544, 0.1514], ["Al", 0.3098, 0.6561, 0.3323], ["La", 0.6359, 0.6833, 0.8222], ["O", 0.09, 0.963, 0.5982], ["O", 0.7612, 0.6356, 0.0082], ["O", 0.4998, 0.4755, 0.9529], ["N", 0.4342, 0.8179, 0.6041], ["La", 0.4443, 0.9663, 0.7407], ["La", 0.1201, 0.6424, 0.1369], ["O", 0.2462, 0.6931, 0.4682], ["O", 0.6845, 0.4177, 0.1425], ["La", 0.5994, 0.0124, 0.0413], ["O", 0.328, 0.1221, 0.7482], ["N", 0.1546, 0.8253, 0.0056], ["O", 0.2802, 0.615, 0.0128], ["La", 0.1399, 0.3376, 0.9733], ["O", 0.4022, 0.6121, 0.7805], ["O", 0.2511, 0.8817, 0.7522], ["Al", 0.6737, 0.8753, 0.296], ["O", 0.1792, 0.1498, 0.04], ["O", 0.9521, 0.993, 0.834], ["N", 0.7109, 0.7255, 0.2489], ["O", 0.2531, 0.4636, 0.558], ["La", 0.6094, 0.2487, 0.6554], ["La", 0.9295, 0.5224, 0.8555], ["N", 0.7391, 0.8121, 0.7223], ["O", 0.9707, 0.4742, 0.649], ["O", 0.7437, 0.2258, 0.8046], ["La", 0.856, 0.078, 0.2778], ["La", 0.5297, 0.1144, 0.4063], ["N", 0.231, 0.5353, 0.2707], ["N", 0.5274, 0.8509, 0.3447], ["La", 0.8302, 0.5576, 0.19], ["La", 0.4151, 0.516, 0.1228], ["La", 0.9276, 0.8453, 0.6782], ["O", 0.4177, 0.9795, 0.147], ["O", 0.0144, 0.4858, 0.0612], ["La", 0.0865, 0.5642, 0.4978], ["Al", 0.7305, 0.2766, 0.1699], ["La", 0.9058, 0.8337, 0.9752], ["O", 0.761, 0.3331, 0.562], ["Al", 0.5439, 0.7052, 0.2762], ["La", 0.5839, 0.4136, 0.3499], ["Al", 0.3949, 0.9134, 0.2866], ["O", 0.4894, 0.9011, 0.9154], ["N", 0.4573, 0.5915, 0.3453], ["La", 0.8756, 0.1561, 0.9466], ["O", 0.9918, 0.5752, 0.3182], ["Al", 0.4086, 0.4732, 0.836], ["La", 0.7868, 0.5476, 0.5806], ["La", 0.421, 0.6173, 0.5809], ["La", 0.6627, 0.3819, 0.9224], ["Al", 0.6704, 0.7292, 0.091], ["La", 0.3096, 0.3822, 0.3813], ["La", 0.9401, 0.2813, 0.664], ["O", 0.6763, 0.0001, 0.2161], ["N", 0.9876, 0.3063, 0.864], ["O", 0.3021, 0.7912, 0.2543], ["La", 0.142, 0.0456, 0.7752], ["O", 0.7725, 0.9103, 0.4059], ["N", 0.0232, 0.9681, 0.3228], ["La", 0.1081, 0.9719, 0.1369], ["N", 0.945, 0.2417, 0.4147], ["N", 0.1806, 0.2515, 0.2968], ["O", 0.6849, 0.1999, 0.0458], ["O", 0.8826, 0.2581, 0.1523], ["Al", 0.8038, 0.3077, 0.4173], ["O", 0.2743, 0.4037, 0.8449], ["N", 0.3293, 0.031, 0.3691], ["O", 0.9235, 0.0094, 0.0835], ["O", 0.0019, 0.7102, 0.8184], ["La", 0.3196, 0.1656, 0.1831], ["O", 0.4317, 0.3269, 0.2202], ["O", 0.1234, 0.2062, 0.6356], ["La", 0.6288, 0.8446, 0.5534], ["O", 0.5738, 0.0564, 0.5887], ["O", 0.9411, 0.7024, 0.5341], ["N", 0.7487, 0.5151, 0.7871], ["N", 0.6975, 0.2344, 0.3211], ["O", 0.4878, 0.3719, 0.7522]]}, "structure_after_r2scan": {"lattice_angstrom": [[12.117, 0.014, 0.857], [0.014, 11.16, -0.077], [0.857, -0.077, 12.027]], "sites_fractional": [["O", 0.5953, 0.5466, 0.5595], ["La", 0.0888, 0.0947, 0.4488], ["La", 0.0601, 0.3486, 0.2793], ["La", 0.3882, 0.7734, 0.0204], ["O", 0.7958, 0.451, 0.3752], ["La", 0.2276, 0.3465, 0.7055], ["La", 0.9271, 0.7805, 0.3433], ["La", 0.2823, 0.8932, 0.534], ["N", 0.4757, 0.32, 0.5063], ["La", 0.1937, 0.7197, 0.8344], ["O", 0.7265, 0.7938, 0.9639], ["N", 0.5445, 0.6519, 0.0772], ["O", 0.9639, 0.7252, 0.1489], ["Al", 0.3225, 0.6564, 0.3305], ["La", 0.621, 0.7223, 0.8146], ["O", 0.075, 0.9495, 0.603], ["O", 0.7977, 0.5594, 0.0079], ["O", 0.4755, 0.4144, 0.9343], ["N", 0.45, 0.8353, 0.605], ["La", 0.4148, 0.9977, 0.7607], ["La", 0.1456, 0.6288, 0.149], ["O", 0.2586, 0.7105, 0.4642], ["O", 0.6553, 0.4141, 0.1632], ["La", 0.6025, 0.9812, 0.051], ["O", 0.2807, 0.1639, 0.7901], ["N", 0.1884, 0.8028, 0.0041], ["O", 0.3155, 0.5627, 0.0285], ["La", 0.1417, 0.3279, 0.9776], ["O", 0.4041, 0.6626, 0.8294], ["O", 0.2425, 0.9043, 0.7455], ["Al", 0.6998, 0.8568, 0.2477], ["O", 0.1652, 0.203, 0.1263], ["O", 0.9235, 0.9919, 0.8357], ["N", 0.7143, 0.6937, 0.2137], ["O", 0.2407, 0.5021, 0.5846], ["La", 0.5596, 0.3215, 0.6631], ["La", 0.9204, 0.5199, 0.8366], ["N", 0.7278, 0.7939, 0.6567], ["O", 0.9599, 0.472, 0.6367], ["O", 0.7715, 0.2657, 0.8262], ["La", 0.8704, 0.0802, 0.2578], ["La", 0.5182, 0.1413, 0.4207], ["N", 0.2428, 0.5257, 0.2895], ["N", 0.5489, 0.8702, 0.2476], ["La", 0.8569, 0.5192, 0.1858], ["La", 0.4372, 0.4744, 0.1374], ["La", 0.9165, 0.8415, 0.6891], ["O", 0.3959, 0.9795, 0.123], ["O", 0.047, 0.4614, 0.0989], ["La", 0.0913, 0.5785, 0.4909], ["Al", 0.7054, 0.2676, 0.1805], ["La", 0.9146, 0.8405, 0.0035], ["O", 0.7476, 0.3254, 0.5662], ["Al", 0.5533, 0.6996, 0.2312], ["La", 0.5982, 0.4503, 0.373], ["Al", 0.401, 0.911, 0.2591], ["O", 0.5127, 0.9075, 0.8965], ["N", 0.4661, 0.5995, 0.3276], ["La", 0.8716, 0.1677, 0.9568], ["O", 0.0075, 0.5728, 0.3243], ["Al", 0.3718, 0.5088, 0.8771], ["La", 0.7824, 0.5643, 0.5838], ["La", 0.4196, 0.6158, 0.6072], ["La", 0.664, 0.4036, 0.9382], ["Al", 0.697, 0.672, 0.0598], ["La", 0.3173, 0.3903, 0.4164], ["La", 0.9058, 0.2747, 0.6607], ["O", 0.7669, 0.9492, 0.1397], ["N", 0.0154, 0.2883, 0.8546], ["O", 0.3213, 0.7774, 0.2339], ["La", 0.1093, 0.0634, 0.7659], ["O", 0.7605, 0.9054, 0.3652], ["N", 0.0264, 0.9581, 0.3004], ["La", 0.1408, 0.9748, 0.1279], ["N", 0.9326, 0.219, 0.4095], ["N", 0.1931, 0.2561, 0.359], ["O", 0.665, 0.1796, 0.0666], ["O", 0.8555, 0.2729, 0.1407], ["Al", 0.796, 0.2965, 0.4203], ["O", 0.22, 0.4881, 0.8589], ["N", 0.3434, 0.019, 0.3689], ["O", 0.9852, 0.0283, 0.0592], ["O", 0.9936, 0.7158, 0.8263], ["La", 0.3226, 0.1666, 0.2167], ["O", 0.4455, 0.3, 0.2674], ["O", 0.0994, 0.205, 0.625], ["La", 0.6294, 0.8992, 0.5446], ["O", 0.5457, 0.0931, 0.619], ["O", 0.9514, 0.7147, 0.5285], ["N", 0.7373, 0.5381, 0.7828], ["N", 0.6938, 0.223, 0.332], ["O", 0.4082, 0.443, 0.7336]]}, "run_times": ["r²SCAN and HSE06 on the channel in our DFT code, 2 runs (3 to 12 atoms): 22 to 28 s each on 16 vCPUs (AMD EPYC, Intel Xeon).", "melt, quench and vibrations of the glass with PET-MAD, 6 runs (92 atoms): 1,746 to 2,002 s each on 4 vCPUs (AMD EPYC).", "r²SCAN relaxation of the glass in our DFT code, 6 runs (92 atoms): 247 to 709 s each on 16 vCPUs (AMD EPYC, Intel Xeon).", "levels of the glass in our DFT code, once with HSE06 and twice with dielectric-dependent PBE0, 6 runs (92 atoms): 242 to 425 s each on 16 vCPUs (AMD EPYC).", "melt and quench of the film with PET-MAD, 16 runs (115 atoms): 1,530 to 2,993 s each on 4 vCPUs (AMD EPYC).", "relaxation of the sheet on the film with PET-MAD and D3, 16 runs (151 atoms): 333 to 704 s each on 4 vCPUs (AMD EPYC).", "r²SCAN+rVV10 relaxation of the stack in our DFT code, 16 runs (151 atoms): 85 to 222 s each on 16 vCPUs (AMD EPYC)."]}